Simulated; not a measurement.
{"formula": "Ca4AsTe2Br", "space_group": "P2/m", "property": "refractive index and optical absorption", "method": {"name": "r²SCAN+rVV10 by independent particles, moved to HSE06's gap, without excitons, local fields, phonons or spin–orbit coupling", "program": "dft", "known_error": "In our tests on 54 crystals with direct gaps over 1.2 eV, it missed the refractive index measured below the gap by 3% on average, while Abbe numbers were about a quarter too high, and absorption near the edge was often only half the measured."}, "notes": ["If p, d or f levels of Te form a band edge, spin–orbit coupling mixes them, which can brighten a weak or forbidden transition, though not one that parity forbids, and can shrink the spread between polarisations.", "The onsets share the error of HSE06's gap. In our tests on 150 semiconductors to which it gave 1 to 4 eV, HSE06 missed the measured gap by 0.3 eV on average, and was up to about 1 eV too narrow in ionic ones.", "The remaining notes are on the crystal's structure and ground state.", "Without spin–orbit coupling, a narrow gap in r²SCAN+rVV10 of a compound of Sb, Te, Hg or Tl can be too wide as well as too narrow.", "With spin–orbit coupling a gap in r²SCAN+rVV10 is usually too narrow, so it needn't be nearer the real one than the gap without."], "caution": "Some of these results are doubtful; see the notes after them.", "values": {"refractive_index_at_long_wavelengths": 2.45, "electronic_permittivity": 6.0, "refractive_index_at_589_nm": 2.69, "refractive_index_at_589_nm_by_polarisation": {"at 36° from a": 2.65, "along b": 2.67, "at 17° from c": 2.75}, "birefringence_at_long_wavelengths": 0.041, "birefringence_at_589_nm": 0.102, "abbe_number": null, "onset_of_direct_absorption_at_1_per_μm_eV": 1.83, "onset_above_band_gap_eV": 0.2, "onset_of_direct_absorption_at_10_per_μm_eV": 2.97, "direct_absorption_at_589_nm_per_μm": 1.3, "efficiency_of_an_ideal_solar_cell_0.5_μm_thick_by_direct_absorption_percent": 22.1}, "structure": {"cell": {"a": 7.544, "b": 4.391, "c": 7.556, "beta": 108.84}, "sites": [["Ca", "2m", 0.2304, 0, 0.7558], ["Ca", "2n", 0.2278, 0.5, 0.2301], ["As", "1a", 0, 0, 0], ["Te", "1f", 0, 0.5, 0.5], ["Te", "1g", 0.5, 0, 0.5], ["Br", "1e", 0.5, 0.5, 0]], "relaxed_in": "r²SCAN+rVV10", "starting_structure": "a calculated one from the Alexandria database"}, "ground_state": {"method": "r²SCAN+rVV10", "program": "dft", "energy_above_hull_meV_per_atom": 39, "magnetic_order": "none"}, "notes_on_the_results": {"notes": ["Every transition is moved up by 0.43 eV, which makes the least direct gap 1.63 eV, as in HSE06. That is also its band gap.", "The transition across r²SCAN+rVV10's least direct gap, at Γ, is weak: its Kane energy 2|p|²/m is 0.68 eV, as a mean over polarisations. That is summed over the 2 transitions within about 0.03 eV of the lowest. The first transition at that point whose mean Kane energy is 1 eV or more lies 0.80 eV higher.", "Some polarisation reaches 1 per μm at 1.70 eV, and at 2.37 eV all of them do, a spread of 0.67 eV. The first polarisation lies along b and the last at 7° from a, 90° apart.", "Up to 9 eV, the mean ε₂, smoothed by 0.1 eV, has peaks of 6.4 at 4.0 eV and 8.3 at 5.7 eV.", "Light of 589 nm lies above the direct gap, so the index there is the real part of a complex one, which we haven't tested and which can change fast with the wavelength. The mean index rises by 0.2351 from 656 to 486 nm, for an Abbe number of 7.2, which doesn't count, since the crystal absorbs at or near those wavelengths.", "Sunlight (AM1.5G) offers 24.7 mA/cm² above the band gap of 1.63 eV, of which a film 500 nm thick on a mirror, with no reflection at its front, absorbs 18.2. With only the radiative loss of a perfect absorber with that gap, a film's efficiency would be 22.1%.", "Spin–orbit coupling, which is left out, narrows the least direct gap by 0.15 eV, and may move the onsets by as much."]}, "run_times": {"this_property": ["HSE06 single point with band energies (8 atoms, 54 k-points, bands at 5 k-points): 24 s on 16 vCPUs (Intel Xeon).", "r²SCAN+rVV10 single point with independent-particle optics (8 atoms, 80 k-points, 110 bands, k·p interpolation between the k-points): 1.9 min on 4 vCPUs (Intel Xeon).", "r²SCAN+rVV10 single point with independent-particle optics (8 atoms, 80 k-points, 1 k-point for the optics, 34 empty bands): 42 s on 4 vCPUs (Intel Xeon).", "Together these used 17 vCPU-minutes."]}}